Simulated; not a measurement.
{"material": "amorphous SiO₂/largely crystalline HfO₂ with an oxide layer of 50% Ga and 50% In, at 10.9×10¹⁴ cations/cm²", "family": "thinner and thicker dipole layers between amorphous silica and largely crystalline hafnia", "design": {"dopant": "In", "codopant": "Ga", "share": 50, "cations": 12}, "added_cations_1e14_per_cm2": {"Ga": 5.44, "In": 5.44}, "method": "Learned potentials made this structure. NEP89 quenched the two films, and PET-MAD relaxed them, and then, with every mass set to 25 u, melted the middle of the stack at 5000 K, held it at 3200 K for 4.5 ps, cooled it to 1400 K in 9 ps and then to 100 K, and relaxed it. r²SCAN at 500 eV (PAW, Γ point, dipole correction) then relaxed it for up to 12 steps, towards 0.12 eV/Å. Atoms tagged 0 stayed where the potentials put them, and those tagged 2 moved as one body. The undoped stacks' and crystalline oxides' values were calculated beforehand in the DFT code, with the same PAW files. A threshold shift is the vacuum step of a blank, which is the same stack with a layer of HfO₂, less this stack's. The blank's layer has as many cations as this one. What HSE06 adds to the blank is taken from a blank with eight. No cell was tested for whether bonds still join the silica to the hafnia.", "check_against_measurements": "At this dose the method failed its check. With La, Al and Y, mean shifts from the blank were 0.37 V off, where predicting no shift gives 0.29, though the three came out in the measured order. From the stack with no layer, which wasn't the check's zero, they were 0.20 V off. The measured values were interpolated or scaled from other doses, and the other elements and quantities are unchecked at this one. No measured shift was compared for Ga. No measured shift was compared for In.", "limits": "There is no silicon channel, gate metal or fixed charge, and the layer was put at the interface by hand. The potentials have no explicit long-range electrostatics. PET-MAD's energies favour large dipoles more than r²SCAN's do, so it probably exaggerates differences between layers. The slab's free faces can set its gap. The melt's height is fixed by an assumed volume for each oxide, which the added thickness mostly repeats.", "note": "This is one small glass. Its step scatters from glass to glass by 0.6 to 1.2 V, depending on the layer, so only the mean of many is a prediction. A state's shares are as the DFT code divides it among the atoms, and another division would give other shares.", "zero_of_the_shifts": "The blank only adds HfO₂ to HfO₂, which should shift nothing, yet its vacuum step lies 0.41 ± 0.05 V from that of the stack with no layer, for an unknown cause. So the zero of these shifts is unsure by about that much, and those from the blank were mostly more negative than the measured ones. This layer's mean shift is negative from the blank and positive from the stack with no layer, so the calculation doesn't show which way it moves a threshold.", "threshold_shift_of_all_cells_V": {"mean": -0.045, "standard_error": 0.074, "cells": 126, "mean_from_the_stack_with_no_layer": 0.359}, "r2SCAN": {"vacuum_step_hafnia_less_silica_eV": -1.0, "slab_gap_eV": 3.205, "highest_filled_state_shares": {"O": 0.94, "Si": 0.0, "Hf": 0.04, "In": 0.01, "Ga": 0.01}, "lowest_empty_state_shares": {"O": 0.55, "Si": 0.05, "Hf": 0.02, "In": 0.31, "Ga": 0.07}, "threshold_shift_V": -0.839, "largest_force_left_eV_per_angstrom": 0.117, "dopants": {"Ga": {"effective_coordination_number": 4.44, "oxygen_bond_angstrom": 1.9, "share_of_its_oxygens_on_Si": 0.33, "share_of_its_oxygens_on_Hf": 0.5}, "In": {"effective_coordination_number": 4.32, "oxygen_bond_angstrom": 2.11, "share_of_its_oxygens_on_Si": 0.4, "share_of_its_oxygens_on_Hf": 0.44}}, "Si_O_Si_bridges": 41, "oxygens_on_one_Si": 14, "O_O_bonds": 0}, "structure_from_the_learned_potentials": {"cell_angstrom": [10.5, 10.5, 30.0], "elements": "O O O O O Si Si O O O O O O O Si O O Si O O O Si Si Si Si O O Si O O O Si O Si O O O O O O O Si O O O Si O Si O O Si Si O O Si O Si O O Si Si O O O Si O Si O O Si O Si O O O O Hf Hf O Hf Hf O O O O O O O O Hf O O Hf Hf O Hf O Hf Hf O O O Hf O Hf Hf O Hf O Hf O O O O Hf O Hf Hf O Hf O Hf O Hf O O O O O O O O O O O O O O O Hf Hf Hf O O O In O In In O O O Ga Ga Ga O O O O Ga O In Ga O O In O O O O O O In Ga", "tags": "000100001100000111100001011101001111100100100110101111101101001110011110211212212211111222212122211111211222112122121222111211122212112221212112111111111111111111111111111111", "positions_angstrom": [[8.595, 2.858, 5.224], [7.49, 2.323, 7.534], [4.572, 2.184, 7.818], [3.127, 6.601, 12.354], [8.938, 7.068, 8.475], [7.246, 3.088, 6.125], [4.482, 1.883, 6.229], [7.182, 4.684, 6.408], [7.369, 3.532, 11.808], [4.529, 0.005, 9.678], [0.291, 10.341, 7.888], [3.583, 8.041, 5.772], [9.866, 8.601, 6.182], [5.073, 6.066, 6.336], [10.054, 2.414, 5.826], [0.919, 5.009, 13.907], [1.911, 3.564, 11.929], [4.593, 1.643, 9.376], [3.297, 2.164, 10.191], [5.875, 2.416, 5.545], [7.478, 7.368, 6.374], [3.532, 6.531, 6.376], [8.811, 2.454, 8.456], [5.65, 0.244, 13.644], [6.568, 6.095, 6.911], [8.744, 3.69, 9.487], [1.89, 10.174, 10.313], [0.559, 3.873, 12.832], [2.935, 6.519, 7.897], [3.398, 4.664, 9.855], [10.207, 0.818, 5.488], [3.209, 9.513, 6.36], [4.626, 3.715, 11.892], [8.661, 7.474, 15.852], [1.16, 8.076, 11.667], [9.909, 4.375, 11.779], [9.001, 1.142, 9.378], [2.65, 5.409, 5.562], [6.499, 6.269, 8.532], [5.912, 2.155, 10.171], [4.184, 0.282, 5.984], [2.167, 3.931, 6.103], [1.522, 6.187, 9.955], [8.343, 9.506, 8.001], [10.048, 2.59, 7.436], [7.671, 6.857, 9.511], [4.534, 9.686, 12.874], [9.527, 10.202, 8.898], [8.025, 5.847, 10.712], [0.786, 3.398, 5.4], [3.246, 3.56, 11.036], [0.648, 9.53, 11.205], [9.919, 9.323, 10.168], [3.473, 8.13, 10.319], [2.321, 7.127, 11.065], [2.064, 4.099, 7.738], [3.19, 9.548, 9.552], [10.439, 2.585, 13.589], [1.741, 9.798, 5.764], [8.529, 4.327, 10.968], [8.673, 8.107, 7.206], [3.147, 9.31, 7.962], [9.045, 0.691, 15.316], [5.685, 7.238, 12.752], [6.169, 6.878, 14.245], [3.262, 2.797, 5.699], [2.335, 5.307, 8.808], [7.176, 8.266, 10.106], [8.5, 8.386, 17.153], [5.944, 2.782, 11.695], [7.466, 7.707, 14.753], [0.245, 10.005, 6.298], [4.0, 2.737, 24.709], [2.505, 2.699, 20.895], [6.052, 6.229, 17.318], [1.558, 2.736, 24.77], [6.224, 2.797, 19.336], [2.707, 4.485, 24.344], [9.208, 7.985, 22.756], [2.046, 9.426, 18.478], [0.119, 6.235, 23.246], [9.248, 9.74, 24.706], [5.232, 6.175, 21.052], [2.625, 6.131, 20.528], [8.039, 3.435, 15.706], [2.778, 9.441, 20.476], [8.191, 6.614, 20.007], [9.248, 2.74, 24.708], [6.806, 2.738, 24.763], [2.706, 0.985, 24.343], [6.487, 0.988, 22.945], [10.466, 3.197, 16.594], [7.953, 4.487, 24.337], [3.566, 4.308, 20.702], [1.558, 9.734, 24.768], [0.121, 2.737, 23.24], [9.21, 0.994, 22.752], [9.33, 0.913, 20.516], [3.488, 0.963, 20.664], [10.446, 9.821, 21.16], [8.863, 5.939, 16.188], [2.34, 7.773, 14.656], [2.707, 7.984, 24.346], [10.155, 4.921, 18.782], [1.401, 6.118, 18.787], [5.369, 6.238, 23.236], [6.483, 4.488, 22.946], [7.954, 7.986, 24.338], [3.081, 2.002, 16.937], [6.373, 4.427, 16.242], [3.96, 0.988, 22.758], [0.086, 10.302, 12.484], [6.807, 6.238, 24.761], [4.0, 9.74, 24.715], [9.586, 8.028, 20.555], [3.958, 7.991, 22.759], [3.963, 7.819, 20.561], [7.956, 0.988, 24.335], [1.235, 0.986, 22.954], [0.122, 9.735, 23.239], [10.452, 6.196, 21.149], [9.202, 4.646, 20.611], [6.624, 0.064, 17.6], [5.369, 2.737, 23.237], [4.834, 4.401, 19.056], [10.021, 2.785, 20.967], [9.819, 1.106, 18.558], [1.233, 4.488, 22.958], [1.56, 6.235, 24.776], [4.003, 6.238, 24.712], [0.848, 9.628, 16.887], [6.808, 9.738, 24.764], [5.632, 8.031, 19.221], [1.996, 0.808, 19.174], [9.204, 4.493, 22.753], [3.956, 4.491, 22.756], [9.248, 6.237, 24.717], [5.079, 2.763, 21.095], [1.235, 7.982, 22.957], [6.388, 10.014, 19.513], [5.369, 9.738, 23.24], [6.465, 5.939, 19.34], [8.27, 9.479, 19.912], [6.485, 7.988, 22.947], [2.279, 4.188, 18.536], [1.186, 2.263, 17.976], [7.393, 1.342, 20.119], [4.766, 7.88, 17.151], [9.086, 9.86, 13.746], [5.17, 9.759, 21.14], [4.872, 1.1, 19.171], [4.022, 4.802, 16.03], [9.5, 2.49, 15.113], [3.787, 7.964, 13.498], [9.187, 4.445, 17.189], [7.262, 4.223, 20.447], [0.541, 7.976, 19.155], [5.749, 1.624, 12.803], [7.057, 9.962, 13.12], [3.737, 3.652, 17.431], [1.295, 6.529, 16.763], [2.375, 5.634, 15.095], [4.742, 0.881, 16.916], [6.322, 5.319, 14.472], [7.461, 4.291, 18.073], [5.975, 8.845, 11.515], [4.876, 7.552, 15.054], [5.293, 0.454, 15.158], [3.106, 7.535, 18.536], [3.831, 9.739, 17.369], [5.531, 2.742, 17.186], [9.866, 8.169, 14.901], [8.764, 10.401, 17.223], [0.996, 8.18, 15.814]]}, "structure_after_r2SCAN": {"cell_angstrom": [10.5, 10.5, 30.0], "elements": "O O O O O Si Si O O O O O O O Si O O Si O O O Si Si Si Si O O Si O O O Si O Si O O O O O O O Si O O O Si O Si O O Si Si O O Si O Si O O Si Si O O O Si O Si O O Si O Si O O O O Hf Hf O Hf Hf O O O O O O O O Hf O O Hf Hf O Hf O Hf Hf O O O Hf O Hf Hf O Hf O Hf O O O O Hf O Hf Hf O Hf O Hf O Hf O O O O O O O O O O O O O O O Hf Hf Hf O O O In O In In O O O Ga Ga Ga O O O O Ga O In Ga O O In O O O O O O In Ga", "tags": "000100001100000111100001011101001111100100100110101111101101001110011110211212212211111222212122211111211222112122121222111211122212112221212112111111111111111111111111111111", "positions_angstrom": [[8.595, 2.858, 5.224], [7.49, 2.323, 7.534], [4.572, 2.184, 7.818], [3.175, 6.559, 12.318], [8.938, 7.068, 8.475], [7.246, 3.088, 6.125], [4.482, 1.883, 6.229], [7.182, 4.684, 6.408], [7.454, 3.478, 11.766], [4.56, -0.022, 9.678], [0.291, 10.341, 7.888], [3.583, 8.041, 5.772], [9.866, 8.601, 6.182], [5.073, 6.066, 6.336], [10.054, 2.414, 5.826], [0.976, 4.972, 13.834], [1.996, 3.651, 11.812], [4.643, 1.629, 9.359], [3.364, 2.169, 10.175], [5.875, 2.416, 5.545], [7.478, 7.368, 6.374], [3.532, 6.531, 6.376], [8.811, 2.454, 8.456], [5.704, 0.176, 13.499], [6.568, 6.095, 6.911], [8.771, 3.712, 9.45], [1.908, 10.18, 10.299], [0.641, 3.867, 12.719], [2.935, 6.519, 7.897], [3.484, 4.688, 9.779], [10.207, 0.818, 5.488], [3.209, 9.513, 6.36], [4.727, 3.732, 11.811], [8.908, 7.252, 15.484], [1.201, 8.064, 11.64], [9.964, 4.414, 11.722], [9.001, 1.141, 9.381], [2.65, 5.409, 5.562], [6.499, 6.269, 8.532], [5.982, 2.119, 10.119], [4.184, 0.282, 5.984], [2.167, 3.931, 6.103], [1.537, 6.161, 9.963], [8.343, 9.506, 8.001], [10.048, 2.59, 7.436], [7.678, 6.851, 9.506], [4.535, 9.656, 12.755], [9.527, 10.202, 8.898], [8.034, 5.84, 10.704], [0.786, 3.398, 5.4], [3.344, 3.596, 10.968], [0.668, 9.512, 11.179], [9.952, 9.289, 10.13], [3.5, 8.125, 10.299], [2.354, 7.106, 11.057], [2.064, 4.099, 7.738], [3.19, 9.546, 9.543], [10.634, 2.487, 13.36], [1.741, 9.798, 5.764], [8.575, 4.331, 10.94], [8.673, 8.107, 7.206], [3.147, 9.31, 7.962], [9.255, 0.466, 15.096], [5.762, 7.2, 12.456], [6.416, 6.815, 13.878], [3.262, 2.797, 5.699], [2.335, 5.307, 8.808], [7.234, 8.284, 10.053], [8.635, 8.166, 16.762], [6.019, 2.761, 11.64], [7.845, 7.551, 14.226], [0.245, 10.005, 6.298], [4.312, 2.57, 24.391], [2.808, 2.533, 20.637], [6.287, 6.061, 17.026], [1.871, 2.569, 24.452], [6.529, 2.62, 18.991], [3.02, 4.318, 24.026], [9.52, 7.818, 22.437], [2.291, 9.285, 18.256], [0.432, 6.068, 22.927], [9.561, 9.573, 24.388], [5.547, 6.022, 20.744], [2.94, 5.975, 20.307], [8.235, 3.225, 15.347], [3.07, 9.276, 20.214], [8.47, 6.438, 19.73], [9.56, 2.573, 24.39], [7.119, 2.57, 24.445], [3.019, 0.818, 24.025], [6.8, 0.821, 22.626], [10.694, 3.009, 16.31], [8.266, 4.32, 24.019], [3.864, 4.137, 20.403], [1.871, 9.567, 24.45], [0.434, 2.57, 22.921], [9.523, 0.827, 22.434], [9.601, 0.758, 20.221], [3.797, 0.805, 20.37], [10.716, 9.658, 20.851], [8.951, 5.702, 15.828], [2.706, 7.659, 14.729], [3.019, 7.817, 24.027], [10.405, 4.709, 18.486], [1.625, 5.96, 18.643], [5.682, 6.071, 22.917], [6.796, 4.321, 22.628], [8.267, 7.819, 24.019], [3.286, 1.911, 16.711], [6.667, 4.294, 15.894], [4.272, 0.821, 22.44], [0.075, 10.256, 12.444], [7.12, 6.071, 24.443], [4.313, 9.573, 24.397], [9.843, 7.868, 20.27], [4.271, 7.824, 22.44], [4.264, 7.654, 20.266], [8.269, 0.821, 24.017], [1.548, 0.819, 22.636], [0.435, 9.568, 22.921], [10.781, 6.013, 20.781], [9.468, 4.465, 20.31], [6.964, -0.044, 17.325], [5.682, 2.57, 22.918], [5.126, 4.239, 18.764], [10.321, 2.62, 20.656], [10.098, 0.99, 18.286], [1.546, 4.321, 22.64], [1.873, 6.068, 24.458], [4.315, 6.071, 24.394], [0.979, 9.488, 16.724], [7.12, 9.571, 24.445], [5.906, 7.866, 18.9], [2.259, 0.662, 18.932], [9.517, 4.326, 22.435], [4.269, 4.324, 22.437], [9.561, 6.07, 24.399], [5.378, 2.579, 20.764], [1.548, 7.815, 22.638], [6.69, 9.841, 19.168], [5.681, 9.571, 22.922], [6.749, 5.769, 19.017], [8.589, 9.307, 19.52], [6.798, 7.821, 22.628], [2.554, 4.063, 18.333], [1.426, 2.156, 17.766], [7.665, 1.165, 19.838], [4.964, 7.698, 16.87], [9.046, 9.59, 13.581], [5.476, 9.614, 20.82], [5.141, 0.945, 18.819], [4.22, 4.704, 15.765], [9.701, 2.244, 14.867], [3.984, 7.894, 13.411], [9.457, 4.28, 16.88], [7.546, 4.038, 20.117], [0.797, 7.832, 18.899], [5.774, 1.6, 12.727], [7.058, 9.902, 12.906], [4.01, 3.549, 17.174], [1.407, 6.336, 16.599], [2.527, 5.491, 14.944], [4.901, 0.768, 16.741], [6.523, 5.261, 14.151], [7.735, 4.124, 17.745], [5.864, 8.897, 11.275], [5.28, 7.585, 14.809], [5.407, 0.324, 15.02], [3.336, 7.354, 18.28], [4.042, 9.578, 17.162], [5.766, 2.638, 16.876], [10.17, 7.948, 14.653], [9.121, 10.145, 17.0], [1.192, 8.01, 15.69]]}, "run_times": ["melt and quench of 2 cells with the learned potential PET-MAD, 64 runs (174 atoms): 2,272 to 5,808 s each on 4 vCPUs (AMD EPYC, Intel Xeon).", "r²SCAN relaxation, 127 runs (174 atoms): 98 to 1,355 s each on 16 vCPUs (AMD EPYC, Intel Xeon).", "HSE06 single point, 4 runs (174 atoms): 565 to 763 s each on 16 vCPUs (AMD EPYC)."]}